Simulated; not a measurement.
{"formula": "MnRh5Pd2", "space_group": "I4/mmm", "property": "altermagnetism and spin splitting", "method": {"name": "r²SCAN", "program": "dft", "known_error": "Its classing of a given order agreed with a second analysis for all 137 antiferromagnets in our tests, so it is as sure as the calculated order and structure."}, "notes": ["In the calculated order, spins are opposed in all of the Mn–Mn pairs at 3.82 Å and in none at 5.40 Å. The real crystal's pattern can be another.", "The remaining notes are on the crystal's structure and ground state.", "A non-collinear magnetic order, of which none was calculated, may be lower.", "r²SCAN can give a metal moments that are too large, or that the real one lacks, and can choose the wrong order."], "structure": {"cell": {"a": 3.82, "c": 15.347}, "sites": [["Mn", "2a", 0, 0, 0], ["Rh", "2b", 0, 0, 0.5], ["Rh", "8g", 0, 0.5, 0.1203], ["Pd", "4e", 0, 0, 0.2505]], "relaxed_in": "r²SCAN", "starting_structure": "a calculated one from the Alexandria database"}, "values": {"is_altermagnet": false, "largest_spin_moment_within_a_sphere_μB": 3.63}, "ground_state": {"method": "r²SCAN", "program": "dft", "energy_above_hull_meV_per_atom": 102, "magnetic_order": "antiferromagnetic"}, "notes_on_the_results": {"notes": ["It isn't an altermagnet, since a translation takes one spin's atoms to the other's, which makes the two spins' bands the same at every k-point. None of the orders that were searched is one."]}}